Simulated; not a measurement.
{"formula": "CaMnSi", "space_group": "P4/nmm", "property": "refractive index and optical absorption", "method": {"name": "r²SCAN by independent particles, moved to HSE06's gap, without excitons, local fields, phonons or spin–orbit coupling", "program": "dft"}, "notes": ["HSE06 can hold up moments and open a false gap in a compound that is really a metal, as many with one d electron or a mixed valence are.", "The remaining notes are on the crystal's structure and ground state.", "r²SCAN can choose the wrong magnetic order, or give one to a crystal that really has none."], "caution": "Some of these results are doubtful; see the notes after them.", "structure": {"origin_choice": 2, "cell": {"a": 4.198, "c": 7.062}, "sites": [["Ca", "2c", 0.25, 0.25, 0.3326], ["Mn", "2a", 0.75, 0.25, 0], ["Si", "2c", 0.25, 0.25, 0.7908]], "relaxed_in": "r²SCAN", "starting_structure": "a measured one from the Crystallography Open Database"}, "values": {"refractive_index_at_589_nm": null, "onset_of_direct_absorption_at_1_per_μm_eV": null}, "ground_state": {"method": "r²SCAN", "program": "dft", "energy_above_hull_meV_per_atom": 0, "magnetic_order": "antiferromagnetic"}, "notes_on_the_results": {"notes": ["The unshifted direct gap is under 0.15 eV. The dipoles grow as one over that gap, and a shift doesn't shrink them, so the absorption near the edge can be far too high. So none of the figures in these notes is given as a value.", "Optical spectrum by independent particles, in the DFT code with r²SCAN, without excitons, local fields, phonons or spin–orbit coupling. Every transition is moved up by 0.32 eV, which makes the least direct gap 0.47 eV, as in HSE06. The band gap in HSE06 is 0.44 eV, and without phonons nothing is absorbed between the two.", "The transition across r²SCAN's least direct gap is weak: its Kane energy 2|p|²/m is 0.08 eV, as a mean over polarisations (0.12 across c and 0.00 along c). That is summed over the 2 transitions within about 0.03 eV of the lowest. The first one at that point whose mean Kane energy is 1 eV or more lies 0.26 eV higher.", "Averaged over polarisations, absorption reaches 1 per μm (10⁴ cm⁻¹) at 0.47 eV, which is 0.03 eV above the band gap of 0.44 eV, and 10 per μm at 1.14 eV. At 589 nm (2.10 eV) it is 41 per μm.", "Some polarisation reaches 1 per μm at 0.47 eV, and at 0.81 eV all of them do, a spread of 0.34 eV. By axis, it is first reached at 0.47 eV across c and 0.81 eV along c.", "Up to 7 eV, the mean ε₂ has peaks of 20 at 2.7 eV and 8.6 at 5.3 eV.", "With the ions held, the mean permittivity is 18.50 in the static limit, for a long-wave index of 4.30 and a birefringence of 0.627. At 589 nm the mean refractive index is 4.07 (4.24 across c and 3.69 along c), with a birefringence of 0.550. That photon's energy lies above the direct gap, so the index there is the real part of a complex one, and can change fast with the wavelength. The mean index doesn't rise from 656 nm to 486, where it is 4.13 and 4.05, so it has no Abbe number.", "Sunlight (AM1.5G) offers 66.8 mA/cm² above the band gap of 0.44 eV, of which a film 500 nm thick on a mirror, with no reflection at its front, absorbs 66.4. With only the radiative loss of a perfect absorber with that gap, the film's efficiency would be 11.4%.", "The shift exceeds the gap that it corrects, so the strength of the absorption near the edge is uncertain. In a magnet one shift for all transitions is crude, and those within an ion's own shell, which colour many such crystals, are missing.", "The remaining notes are on the crystal's structure and ground state.", "Calculated moments can open a gap as narrow as this crystal's in one that is really a metal, as r²SCAN's do in TaSe₂, though a real gap may also be wider."], "on_the_method": {"known_error": "Our tests don't cover a spectrum that fails its checks."}}, "run_times": {"this_property": ["HSE06 single point with band energies, 6 runs (12 atoms, 36 k-points, spin-polarised): from 1.9 min (bands at 4 k-points) to 5.2 min (bands at 6 k-points) on 16 vCPUs, summing to 16 min.", "HSE06 single point (12 atoms, 36 k-points, spin-polarised): 37 s on 16 vCPUs (AMD EPYC).", "r²SCAN single point with independent-particle optics, 2 runs (12 atoms, 243 k-points, spin-polarised): 27 s (1 k-point for the optics, 56 empty bands) and 9.6 min (88 empty bands) on 4 vCPUs (AMD EPYC).", "Together these used 5.2 vCPU-hours."]}}